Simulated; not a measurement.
{"formula": "MgNi2Ga5", "space_group": "Immm", "property": "plasma frequency and Fermi velocity", "method": {"name": "r²SCAN", "program": "The DFT code and BoltzTraP2 26.3.1", "known_error": "In our tests on 28 metals, its plasma frequencies missed the measured ones by 13% in the median and were mostly too high, most of all in the magnets Fe and FeSn, at 1.7 and 2.6 times the measured."}, "notes": ["BoltzTraP2 interpolated the bands from 1976 irreducible k-points. The sums over the Fermi surface are at 300 K, without spin–orbit coupling. The plasma frequency is Drude's, unscreened. All electrons are taken to have one mean free path λ, which isn't calculated. Correlations that make electrons heavier are left out."], "values": {"plasma_frequency_eV": 5.52, "rms_fermi_velocity_1e5_m_per_s": 7.38, "resistivity_times_mean_free_path_1e-16_ohm_m2": 12.5, "lowest_plasma_frequency_eV": 5.2, "highest_plasma_frequency_eV": 6.01, "resistivity_times_mean_free_path_along_best_axis_1e-16_ohm_m2": 10.5, "resistivity_times_mean_free_path_along_worst_axis_1e-16_ohm_m2": 13.9}, "structure": {"cell": {"a": 3.662, "b": 7.509, "c": 9.034}, "sites": [["Mg", "2a", 0, 0, 0], ["Ni", "4j", 0.5, 0, 0.243], ["Ga", "2d", 0.5, 0, 0.5], ["Ga", "8l", 0, 0.1946, 0.3445]], "relaxed_in": "r²SCAN", "starting_structure": "a calculated one from the Alexandria database"}, "ground_state": {"method": "r²SCAN", "program": "dft", "energy_above_hull_meV_per_atom": 111, "magnetic_order": "none"}, "notes_on_the_results": {"notes": ["The plasma frequency is 6.01 eV along a, 5.33 along b and 5.20 along c, with a root mean square of 5.52. On their own k-mesh, these sums have 0.33 states per eV and atom at the Fermi level.", "The resistivity times λ is 10.5 × 10⁻¹⁶ Ω m² along a, 13.6 along c and 13.9 along b, with a harmonic mean of 12.5."]}, "run_times": {"this_property": ["r²SCAN single point with band energies (8 atoms, 432 k-points, bands at 114 k-points): 19 s on 4 vCPUs (AMD EPYC).", "r²SCAN single point with band energies, 6 runs (8 atoms, 432 k-points): from 9 s (bands at 283 k-points) to 32 s (bands at 1,976 k-points) on 16 vCPUs (AMD EPYC), summing to 97 s.", "BoltzTraP2, band interpolation and Boltzmann transport, 4 runs (8 atoms, 5 bands): from 8 s (114 irreducible k-points) to 26 s (1,976 irreducible k-points) on 4 vCPUs (AMD EPYC), summing to 52 s.", "Together these used 31 vCPU-minutes."]}}